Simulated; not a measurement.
{"formula": "Cu5Ga6", "space_group": "Immm", "property": "plasma frequency and Fermi velocity", "method": {"name": "r²SCAN", "program": "The DFT code and BoltzTraP2 26.3.1", "known_error": "In our tests on 28 metals, its plasma frequencies missed the measured ones by 13% in the median and were mostly too high, most of all in the magnets Fe and FeSn, at 1.7 and 2.6 times the measured."}, "notes": ["BoltzTraP2 interpolated the bands from 1634 irreducible k-points. The sums over the Fermi surface are at 300 K, without spin–orbit coupling. The plasma frequency is Drude's, unscreened. All electrons are taken to have one mean free path λ, which isn't calculated. Correlations that make electrons heavier are left out."], "values": {"plasma_frequency_eV": 7.21, "rms_fermi_velocity_1e5_m_per_s": 10.1, "resistivity_times_mean_free_path_1e-16_ohm_m2": 10.2, "lowest_plasma_frequency_eV": 6.44, "highest_plasma_frequency_eV": 8.06, "resistivity_times_mean_free_path_along_best_axis_1e-16_ohm_m2": 8.46, "resistivity_times_mean_free_path_along_worst_axis_1e-16_ohm_m2": 11.9}, "structure": {"cell": {"a": 4.2, "b": 5.776, "c": 12.753}, "sites": [["Cu", "2a", 0, 0, 0], ["Cu", "4i", 0, 0, 0.3237], ["Cu", "4j", 0.5, 0, 0.164], ["Ga", "4h", 0, 0.2276, 0.5], ["Ga", "8l", 0, 0.2625, 0.1577]], "relaxed_in": "r²SCAN", "starting_structure": "a calculated one from the Alexandria database"}, "ground_state": {"method": "r²SCAN", "program": "dft", "energy_above_hull_meV_per_atom": 112, "magnetic_order": "none"}, "notes_on_the_results": {"notes": ["The plasma frequency is 8.06 eV along c, 7.04 along a and 6.44 along b, with a root mean square of 7.21. On their own k-mesh, these sums have 0.27 states per eV and atom at the Fermi level.", "The resistivity times λ is 8.46 × 10⁻¹⁶ Ω m² along c, 10.8 along a and 11.9 along b, with a harmonic mean of 10.2."]}, "run_times": {"this_property": ["r²SCAN single point with band energies, 8 runs (11 atoms, 320 k-points): from 13 s (bands at 93 k-points) to 43 s (bands at 817 k-points) on 16 vCPUs (Intel Xeon), summing to 3.5 min.", "BoltzTraP2, band interpolation and Boltzmann transport, 4 runs (11 atoms, 7 bands): from 13 s (249 irreducible k-points) to 22 s (1,634 irreducible k-points) on 4 vCPUs (AMD EPYC), summing to 65 s.", "Together these used 61 vCPU-minutes."]}}